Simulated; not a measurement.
{"formula": "SrLaFeO4", "space_group": "I4mm", "property": "magnetic ground state among collinear orders", "method": {"name": "r²SCAN+U (U = 2.5 eV on Fe)", "program": "dft", "known_error": "On oxides and halides with a U in our tests, it told rightly whether a magnet has a net moment or is an antiferromagnet in 158 of 184, missed measured ordered moments by 0.3 μB on average, and gave an order to 10 of 11 that really have none. Its competing phases and elements may have used one too. Put on one zero, their energies agreed within 0.13 meV per atom in nine of ten, but about one magnetic run in fifty ended in another state."}, "notes": ["The moments are spins alone, and a site's is that within a sphere whose radius is about 0.4 of its atom's shortest bond.", "A label such as O1 counts that element's sites, in the structure's order.", "In our tests on oxides, the gap in r²SCAN with a U missed measured ones by 0.5 eV on average, and was about as often too wide as too narrow."], "caution": "Some of these results are doubtful; see the notes after them.", "structure": {"cell": {"a": 3.885, "c": 12.613}, "sites": [["Sr", "2a", 0, 0, 0], ["La", "2a", 0, 0, 0.2836], ["Fe", "2a", 0, 0, 0.6361], ["O", "2a", 0, 0, 0.4713], ["O", "2a", 0, 0, 0.8092], ["O", "4b", 0, 0.5, 0.1477]], "relaxed_in": "r²SCAN+U (U = 2.5 eV on Fe)", "starting_structure": "a calculated one from the Materials Project"}, "values": {"magnetic_order": "antiferromagnetic", "kind_of_order_is_decided_in_this_method": true, "net_moment_μB_per_formula_unit": 0.0, "site_moments_μB": {"Fe": [3.86, -3.86], "O1": [0.1, -0.1], "O2": [0.08, -0.08]}, "list_of_orders": [{"order": "the ground state's order (spins opposed in all of the Fe–Fe pairs at 3.90 Å and half at 6.87 Å)", "energy_meV_per_magnetic_atom": -226}, {"order": "spins opposed in half of the Fe–Fe pairs at 3.90 Å and half at 6.87 Å", "energy_meV_per_magnetic_atom": -121}, {"order": "spins opposed in none of the Fe–Fe pairs at 3.90 Å and all at 6.87 Å", "energy_meV_per_magnetic_atom": -1.9}, {"order": "parallel spins", "energy_meV_per_magnetic_atom": 0}]}, "ground_state": {"method": "r²SCAN+U", "program": "dft", "energy_above_hull_meV_per_atom": 11}, "notes_on_the_results": {"notes": ["By their coarse meshes of k-points, the list's energies can be several meV off.", "The crystal lies 11 meV per atom above another structure of this formula, one from our own calculations in space group P4/nmm.", "Spins are opposed in all of the Fe–Fe pairs at 3.88 Å and in none at 5.49 Å. The spins form alternating (110) layers, 2.7 Å apart. The pairs that O bridges at over 140° are Fe–O–Fe at 3.88 Å (171°), all opposed.", "This is the lowest state found from five collinear starts. The list's distances and energies, per Fe, are from rougher runs with fewer k-points, on the structure relaxed from parallel spins. With the two compared states relaxed and with the full k-points, this state lies 228 meV per Fe below parallel spins. The list leaves out the state without moments, which lies at +2162."]}}